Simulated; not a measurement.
{"formula": "Ti2Mo", "space_group": "C2/m", "property": "Bader charges", "method": {"name": "r²SCAN, with Bader's analysis of the density", "program": "our DFT code", "known_error": "In our tests on over 100 crystals, our DFT code's and VASP's mean charges of an element differed by 0.01 e in the median, and by about 0.3 e at most, in perchlorates, where our DFT code's match a calculation with all the electrons."}, "notes": ["A Bader charge is not an oxidation state: in a salt it's usually smaller, and in an alloy it also counts how the atoms share the space.", "Our own script averages the atoms' charges, and gives any maximum of the density on a bond between two like atoms of a non-metal or metalloid to those atoms.", "Electrons between the atoms, as in an electride, count as an atom's unless the density has a maximum there."], "caution": "The crystal's structure or ground state is in some doubt; see the notes after the results.", "values": {"mean_charges_e": {"Ti": 0.82, "Mo": -1.64}, "mean_basin_volumes_Å3": {"Ti": 12.7, "Mo": 23.8}}, "structure": {"cell": {"a": 4.546, "b": 4.555, "c": 5.122, "beta": 111.76}, "sites": [["Ti", "4i", 0.3333, 0, 0.6942], ["Mo", "2a", 0, 0, 0]], "relaxed_in": "r²SCAN", "starting_structure": "a calculated one from the Alexandria database"}, "ground_state": {"method": "r²SCAN", "program": "our DFT code", "energy_above_hull_meV_per_atom": 46, "magnetic_order": "antiferromagnetic", "kind_of_order_is_decided_in_this_method": false}, "notes_on_the_results": {"notes": ["The remaining notes are on the crystal's structure and ground state.", "The crystal lies 46 meV per atom above another structure of this formula, one built by analogy with a form of TiTaMo, in space group C2/m too but with its atoms arranged differently.", "The magnetic order is undecided, since the lowest states are too close to rank with confidence. DFT often gives a metal weak moments that the real one lacks, so this one's may not be real."]}, "run_times": {"this_property": ["Our DFT code, r²SCAN single point with Bader charges (6 atoms, 2,304 k-points, spin-polarised): 80 s on 16 vCPUs (Intel Xeon)."]}}